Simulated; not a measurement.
{"title": "Be dissolved in TaC", "series": ["Be in conducting carbides, between the sites", "Be in conducting carbides, on a metal's site", "Be in conducting carbides, on a non-metal's site", "Guests in TaC, between the sites", "Guests in TaC, on the C site", "Guests in TaC, on the Ta site"], "method": "Plane-wave PAW DFT in our DFT code, in a neutral periodic cell of the ideal crystal, of fixed size, at 0 K, with no zero-point energy or spin–orbit coupling. The learned potential PET-OMat-S 1.0 proposed starting structures, and gives none of the values. r²SCAN relaxed them with quicker settings: a 2×2×2 k-mesh, a smearing of 0.2 eV, coarser grids, larger cores for a host's late metals, and plane waves that fade out around 390 eV. r²SCAN's energies are single points at those structures, on a 5×5×5 mesh (interpolated from a coarser one) with that cutoff at 390 eV and a search for lower electronic and magnetic states, and are extrapolated from a smearing of 0.1 eV to none. PBEsol, RPBE and optB86b-vdW gave single points on the coarse mesh, with spin only where r²SCAN has moments and with those structures stretched to each one's own lattice, and take r²SCAN's correction for the mesh. Tantalum has 13 valence electrons.", "definitions": "A solution energy is that of putting one guest atom in the crystal, and is positive where that costs energy. The guest comes from hexagonal close-packed Be. A removed host atom goes to a reservoir at either of two limits. Each is where the host meets that pure element (body-centred cubic Ta; diamond) or, if that comes first, where the other element's vacancies cost nothing. Each method has its own limits, which are named as in r²SCAN. These are outer bounds, which ignore antisites, the host's other compounds and any that the guest would form. A relaxation volume is by how much the defect would swell a free crystal, from the cell's pressure. The strain energy is roughly what that swelling would take off the solution energy, and hasn't been taken off. A route's highest saddle includes the making of any vacancy, and so is its activation energy in equilibrium, along its easiest direction. Routes and sites that aren't listed aren't compared, and may be lower.", "known_errors": "These solution energies haven't been checked against measurements. Interstitials' barriers in compounds haven't been checked against measurements. In compounds, activation energies were on average 51% off the measured ones, and 9 of 10 were too high. That misses our mark for the values. In tests, a final mesh 1.6 times as dense moved 9 solution energies by 0.03 eV on average (0.9% of their size, and 0.06 eV at most). Cells of twice the size moved 15 solution energies by 0.05 eV on average (1.4% of their size, and 0.19 eV at most). VASP in our DFT code's place moved 9 solution energies by 0.01 eV on average (0.3% of their size, and 0.03 eV at most).", "doubts": ["Some of these results are doubtful; see the notes after them."], "host": {"name": "TaC", "structure": "rock salt", "space_group": "Fm-3m (225)", "r²SCAN lattice constants, Å": [4.462, 4.462, 4.462], "r²SCAN bulk modulus, GPa": 336, "supercell": "128 sites, at least 12.62 Å from their images", "formation energy, eV per atom": {"r²SCAN": -0.74, "PBEsol": -0.68, "RPBE": -0.65, "optB86b-vdW": -0.7}, "r²SCAN mean Bader charges, e": {"Ta": 2.01, "C": -2.01}, "r²SCAN chemical potentials, in eV from the pure elements'": {"Ta-rich (where C vacancies cost nothing)": {"Ta": -0.85, "C": -0.63}, "C-rich": {"Ta": -1.48, "C": 0.0}}}, "sites": {"on the Ta site": {"solution energy, eV": {"against pure Ta": {"r²SCAN": 2.7, "PBEsol": 3.05, "RPBE": 2.65, "optB86b-vdW": 2.84}, "Ta-rich (where C vacancies cost nothing)": {"r²SCAN": 1.85, "PBEsol": 2.11, "RPBE": 1.76, "optB86b-vdW": 2.04}, "C-rich": {"r²SCAN": 1.22, "PBEsol": 1.68, "RPBE": 1.34, "optB86b-vdW": 1.45}}, "agreement": "r²SCAN, PBEsol, RPBE and optB86b-vdW put its value against pure Ta from 2.65 to 3.05 eV, a spread of 15% of r²SCAN's value.", "in r²SCAN": {"guest's nearest atoms' distances, Å": {"C": [1.88, 1.88, 1.88]}, "guest's Bader charge, e": 1.71, "guest's Bader volume, Å³": 2.0, "guest's moment, μB": 0.0, "relaxation volume, Å³": -2.3, "those distances in the perfect crystal, Å": {"C": [2.23, 2.23, 2.23, 2.23, 2.23, 2.23]}, "guest's distance from the site, Å": 0.65, "largest move of a host atom, Å": 0.07, "strain energy of the fixed cell, eV": 0.0, "atoms around the guest (x y z from it, Å)": "C -1.81 0.36 -0.36; C 0.36 -1.81 -0.36; C 0.36 0.36 1.81; Ta -1.87 -1.87 -0.36; Ta -1.87 0.38 1.88; Ta 0.38 -1.87 1.88; C 0.38 0.38 -2.63; C 0.38 2.63 -0.37; C 2.63 0.38 -0.37; Ta 0.38 2.60 1.80; Ta -1.80 0.37 -2.60; Ta 2.60 0.38 1.80; Ta 0.37 -1.80 -2.60; Ta -1.81 2.60 -0.39; Ta 2.60 -1.81 -0.39; C -1.87 -1.87 1.87"}}, "on the C site": {"solution energy, eV": {"against pure C": {"r²SCAN": 1.96, "PBEsol": 1.83, "RPBE": 1.77, "optB86b-vdW": 1.85}, "Ta-rich (where C vacancies cost nothing)": {"r²SCAN": 1.33, "PBEsol": 1.4, "RPBE": 1.35, "optB86b-vdW": 1.26}, "C-rich": {"r²SCAN": 1.96, "PBEsol": 1.83, "RPBE": 1.77, "optB86b-vdW": 1.85}}, "agreement": "r²SCAN, PBEsol, RPBE and optB86b-vdW put its value against pure C from 1.77 to 1.96 eV, a spread of 10% of r²SCAN's value.", "in r²SCAN": {"guest's nearest atoms' distances, Å": {"Ta": [2.3, 2.3, 2.3, 2.3, 2.3, 2.3]}, "guest's Bader charge, e": 0.11, "guest's Bader volume, Å³": 6.5, "guest's moment, μB": 0.0, "relaxation volume, Å³": 3.6, "those distances in the perfect crystal, Å": {"Ta": [2.23, 2.23, 2.23, 2.23, 2.23, 2.23]}, "guest's distance from the site, Å": 0.0, "largest move of a host atom, Å": 0.07, "strain energy of the fixed cell, eV": 0.01, "atoms around the guest (x y z from it, Å)": "Ta -2.30 0.00 0.00; Ta 2.30 0.00 0.00; Ta 0.00 2.30 0.00; Ta 0.00 0.00 2.30; Ta 0.00 0.00 -2.30; Ta 0.00 -2.30 0.00; C -2.24 0.00 -2.24; C 2.24 2.24 0.00; C 2.24 0.00 2.24; C 0.00 -2.24 -2.24; C 0.00 2.24 2.24; C -2.24 -2.24 0.00; C 2.24 0.00 -2.24; C 0.00 2.24 -2.24; C -2.24 2.24 0.00; C -2.24 0.00 2.24; C 0.00 -2.24 2.24; C 2.24 -2.24 0.00"}}, "added, as an interstitial": {"solution energy, eV": {"r²SCAN": 3.64, "PBEsol": 3.49, "RPBE": 3.49, "optB86b-vdW": 3.48}, "agreement": "r²SCAN, PBEsol, RPBE and optB86b-vdW put it from 3.48 to 3.64 eV, a spread of 4% of r²SCAN's value.", "in r²SCAN": {"form": "The guest lies off the sites, 1.93 Å from the nearest.", "guest's nearest atoms' distances, Å": {"C": [1.83, 1.83, 1.83, 1.83], "Ta": [2.22, 2.22, 2.22, 2.22]}, "guest's Bader charge, e": 1.57, "guest's Bader volume, Å³": 1.4, "guest's moment, μB": 0.0, "relaxation volume, Å³": 8.3, "atoms around the guest (x y z from it, Å)": "C -1.06 -1.06 -1.06; C 1.06 1.06 -1.06; C 1.06 -1.06 1.06; C -1.06 1.06 1.06; Ta 1.28 -1.28 -1.28; Ta -1.28 1.28 -1.28; Ta -1.28 -1.28 1.28; Ta 1.28 1.28 1.28", "strain energy of the fixed cell, eV": 0.05}}}, "compared": {"Ta-rich (where C vacancies cost nothing)": {"lowest of these sites": {"r²SCAN": "C site", "PBEsol": "C site", "RPBE": "C site", "optB86b-vdW": "C site"}, "each route's highest saddle over the guest on its lowest site, or in a pair with a vacancy where that lies lower, eV": {"as an interstitial": {"r²SCAN": 4.63, "PBEsol": 4.47, "RPBE": 4.37, "optB86b-vdW": 4.52}, "by Ta vacancies": {"r²SCAN": 7.47, "PBEsol": 8.36, "RPBE": 6.99, "optB86b-vdW": 8.17}, "by C vacancies": {"r²SCAN": 2.87, "PBEsol": 2.71, "RPBE": 2.64, "optB86b-vdW": 2.72}}, "such a pair's depth under the lowest site, with its vacancy paid for and with no clusters, eV": {"on C sites": {"r²SCAN": 0.1, "PBEsol": 0.02, "RPBE": 0.06, "optB86b-vdW": 0.06}}, "lowest of these routes": {"r²SCAN": "by C vacancies", "PBEsol": "by C vacancies", "RPBE": "by C vacancies", "optB86b-vdW": "by C vacancies"}}, "C-rich": {"lowest of these sites": {"r²SCAN": "Ta site", "PBEsol": "Ta site", "RPBE": "Ta site", "optB86b-vdW": "Ta site"}, "each route's highest saddle over the guest on its lowest site, eV": {"as an interstitial": {"r²SCAN": 4.64, "PBEsol": 4.17, "RPBE": 4.33, "optB86b-vdW": 4.27}, "by Ta vacancies": {"r²SCAN": 6.22, "PBEsol": 7.21, "RPBE": 6.12, "optB86b-vdW": 6.73}, "by C vacancies": {"r²SCAN": 4.14, "PBEsol": 3.27, "RPBE": 3.43, "optB86b-vdW": 3.66}}, "lowest of these routes": {"r²SCAN": "by C vacancies", "PBEsol": "by C vacancies", "RPBE": "by C vacancies", "optB86b-vdW": "by C vacancies"}}}, "notes_on_the_results": {"doubts": ["The route by Ta vacancies has doubts, which its own record lists."]}, "run_times": ["r²SCAN relaxation of the perfect supercell, in our DFT code (128 atoms): 65 s on 16 vCPUs (AMD EPYC).", "r²SCAN single points at the full cutoff, on the fine mesh with a search for lower electronic states, and on the coarse mesh, in our DFT code (128 atoms): 639 s on 16 vCPUs (AMD EPYC).", "single points in PBEsol, RPBE, optB86b-vdW, in our DFT code (128 atoms): 100 s on 8 vCPUs (AMD EPYC).", "relaxations of a reference crystal or molecule in each functional, in our DFT code, 8 runs (1 to 8 atoms): 4 to 12 s each on 8 vCPUs (AMD EPYC).", "a search for single sites' forms with the learned potential PET-OMat-S 1.0, which only proposes structures, 2 runs (128 atoms): 56 to 103 s each on 4 vCPUs (AMD EPYC).", "r²SCAN relaxations of one site, in our DFT code, 2 runs (128 atoms): 85 to 114 s each on 8 vCPUs (AMD EPYC 9755).", "r²SCAN single points at the full cutoff, on the fine mesh with a search for lower electronic states, and on the coarse mesh, in our DFT code, 4 runs (128 to 129 atoms): 30 to 39 s each on one H100.", "single points in PBEsol, RPBE, optB86b-vdW, in our DFT code, 3 runs (128 to 129 atoms): 11 to 17 s each on one H100.", "a search for forms and paths with the learned potential PET-OMat-S 1.0, which only proposes structures (129 atoms): 585 s on 8 vCPUs (AMD EPYC).", "a stretch of the search for the lowest path, which is many r²SCAN relaxations and elastic bands, in our DFT code (129 atoms): 57 s on one H100."]}